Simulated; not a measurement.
{"material": "LaPt₂ on GaAs(001)", "family": "metallic compounds on III–V and II–VI semiconductors", "design": {"semiconductor": "GaAs", "face": "(001)", "contact": "LaPt2"}, "name": "LaPt₂ on GaAs(001)", "semiconductor": "GaAs", "semiconductor_face": "(001)", "contact": "LaPt2", "contact_structure": "relaxed from COD 1523578", "contact_space_group": "Fd-3m", "spin": "none, so any magnetic order is left out", "terminating_element": null, "segregated_element": null, "method": "Periodic cells of alternating semiconductor and contact, each with two interfaces and its own orientation of the contact, which takes the strain. The learned potential PET-MAD chose each cell's endings and arrangement. Our DFT code then relaxed all but the semiconductor's middle in r²SCAN (PAW, 480 eV). A barrier joins r²SCAN's Fermi level to the bulk's HSE06 band edges through the electrostatic potential in that middle, with spin–orbit coupling in the valence edge. It and the interface energy are means of the cell's two interfaces. The interface energy is against the bulk semiconductor and the strained contact, whose strain energy is the learned potential's, at the chemical potentials given, and against the pure element for any added atoms. A relaxation has settled once its forces are under 0.12 eV/Å and the next step promises under 0.03 eV, or once they are under 0.35 eV/Å and two steps have gained under 0.03 eV.", "check_against_measurements": {"summary": "This method failed its comparison with measurements on such contacts. Against 47 published barriers of cleanly laid contacts on III–V crystals, nearly all pure metals and two on an antimony-covered face, it was 0.30 eV off (root mean square), and 0.19 eV too low on average. The difference between two contacts on one crystal was 0.22 eV off, which is worse than the 0.17 eV of predicting none, though the difference between two semiconductors under one metal did beat that. These compounds, the ordered alloys and interface energies are unchecked. So these values are this method's, and aren't known to be a real contact's.", "properties": {}}, "notes": ["with one cell, the barrier is that of the arrangement found, and another search could give a different one", "arsenic's chemical potential is against its layers as r²SCAN relaxed them, which lie much further apart than in grey arsenic", "every interface is clean and at 0 K; the search lets the outer 3 to 4 Å of each crystal mix, which for a reactive metal can take up most or all of the contact, as that may be only 11 Å thick", "the search is short and can miss the lowest arrangement, and the barriers have no image lowering or band bending", "the k-mesh is shifted to leave out the zone's centre, so states at a band's very edge aren't sampled; a negative barrier means that the Fermi level lies in the band, and its size is rough", "VASP supplied the band edges' small steps from the k-mesh to the true extrema, and the spin–orbit shift"], "caution": "Some of these results are doubtful; see the notes after them.", "electron_barrier_eV": 0.53, "hole_barrier_eV": 0.69, "hse06_band_gap_eV": 1.23, "interface_energy_J_per_m2": 0.04, "values_are": "means over the cells", "cells_without_a_result": 0, "barrier_standard_error_eV": 0.15, "barrier_standard_error_is": "from the difference between a cell's two interfaces", "chemical_potentials_against_the_elements_eV": {"Ga": -0.45, "As": -0.45, "La": -1.74, "Pt": -0.87}, "cells": [{"contact_face": "(111)", "contact_strains_percent": [2.5, -1.3], "area_angstrom2": 80.4, "formula": "As44Ga40La22Pt38", "electron_barrier_eV": 0.53, "hole_barrier_eV": 0.69, "interface_energy_J_per_m2": 0.04, "rough_electron_barriers_at_the_semiconductors_upper_and_lower_faces_from_the_field_in_its_middle_eV": [0.69, 0.38], "k_mesh": [6, 2, 1], "largest_force_eV_per_angstrom": 0.108, "relaxation_settled": true, "thickest_mixed_layer_angstrom": 0.0, "contact_atoms": 60, "contact_atoms_over_3.6_angstrom_from_the_semiconductors": 45, "structure_from_the_learned_potential": {"lattice_angstrom": [[4.01, 4.01, 0.0], [-12.029, 8.019, 0.0], [-5.624, 1.885, 39.938]], "species": ["Pt", "Pt", "Pt", "Pt", "Pt", "Pt", "Pt", "Pt", "Pt", "Pt", "La", "Pt", "La", "La", "La", "La", "As", "As", "As", "As", "As", "Ga", "Ga", "Ga", "Ga", "Ga", "As", "As", "As", "As", "As", "Ga", "Ga", "Ga", "Ga", "Ga", "As", "As", "As", "As", "As", "Ga", "Ga", "Ga", "Ga", "Ga", "As", "As", "As", "As", "As", "Ga", "Ga", "Ga", "Ga", "Ga", "As", "As", "As", "As", "As", "Ga", "Ga", "Ga", "Ga", "Ga", "As", "As", "As", "As", "As", "Ga", "Ga", "Ga", "Ga", "Ga", "As", "As", "As", "As", "As", "Ga", "Ga", "Ga", "Ga", "Ga", "As", "As", "As", "As", "As", "Ga", "Ga", "Ga", "Ga", "Ga", "As", "As", "As", "As", "Pt", "La", "La", "La", "La", "La", "Pt", "Pt", "Pt", "Pt", "Pt", "Pt", "Pt", "Pt", "Pt", "Pt", "Pt", "La", "La", "La", "Pt", "Pt", "Pt", "La", "La", "La", "Pt", "Pt", "Pt", "Pt", "Pt", "Pt", "Pt", "Pt", "Pt", "La", "La", "La", "Pt", "Pt", "Pt", "La", "La", "La"], "cartesian_positions_angstrom": [[1.144, 4.641, -15.679], [-3.563, 3.344, -15.731], [-0.161, -0.013, -15.598], [-1.552, 5.401, -15.674], [-9.585, 7.157, -15.488], [-4.704, 8.536, -15.506], [1.864, 1.895, -15.461], [-6.8, 6.48, -15.45], [-4.18, 5.94, -15.336], [-7.936, 10.06, -13.754], [-2.144, 8.092, -13.488], [0.009, 5.912, -13.572], [-6.011, 8.014, -12.932], [2.041, 3.981, -12.835], [-2.145, 4.082, -12.858], [-10.002, 8.071, -12.725], [-4.032, 6.04, -11.606], [-7.98, 5.979, -11.573], [-0.04, 2.053, -11.544], [-7.972, 10.008, -11.274], [-0.04, 6.133, -11.194], [-6.004, 5.962, -10.029], [-5.869, 9.977, -9.919], [1.919, 2.013, -9.911], [-2.156, 6.038, -9.933], [-1.944, 2.024, -9.893], [-5.982, 7.963, -8.546], [-10.009, 8.003, -8.532], [-6.039, 4.018, -8.524], [2.01, 4.012, -8.501], [-2.016, 4.031, -8.497], [-7.991, 8.026, -7.115], [-12.014, 7.994, -7.088], [-4.013, 8.02, -7.082], [-4.029, 3.998, -7.095], [-0.008, 4.03, -7.08], [0.004, 2.001, -5.694], [-8.023, 6.022, -5.686], [-8.013, 10.011, -5.677], [-0.002, 6.02, -5.666], [-4.01, 6.006, -5.682], [-6.015, 10.024, -4.253], [-2.005, 6.015, -4.253], [-6.015, 6.015, -4.253], [2.005, 2.005, -4.253], [-2.005, 2.005, -4.253], [-10.024, 8.019, -2.835], [-6.015, 4.01, -2.835], [-6.015, 8.019, -2.835], [2.005, 4.01, -2.835], [-2.005, 4.01, -2.835], [-4.01, 8.019, -1.418], [0.0, 4.01, -1.418], [-4.01, 4.01, -1.418], [-8.019, 8.019, -1.418], [0.0, 0.0, -1.418], [-8.019, 6.015, 0.0], [0.0, 6.015, 0.0], [-4.01, 6.015, 0.0], [-8.019, 10.024, 0.0], [0.0, 2.005, 0.0], [-2.005, 6.015, 1.418], [2.005, 2.005, 1.418], [-2.005, 2.005, 1.418], [-6.015, 6.015, 1.418], [-6.015, 10.024, 1.418], [-2.005, 8.019, 2.835], [2.005, 4.01, 2.835], [-2.005, 4.01, 2.835], [-6.015, 8.019, 2.835], [-10.024, 8.019, 2.835], [0.0, 4.01, 4.253], [-8.019, 8.019, 4.253], [0.0, 0.0, 4.253], [-4.01, 4.01, 4.253], [-4.01, 8.019, 4.253], [0.018, 6.015, 5.661], [-8.022, 10.02, 5.673], [-0.012, 2.004, 5.687], [-3.995, 6.011, 5.692], [-8.042, 6.021, 5.673], [-6.036, 6.024, 7.062], [-1.957, 5.988, 7.088], [-10.022, 10.034, 7.091], [-6.033, 10.073, 7.107], [-2.021, 1.986, 7.121], [-6.003, 4.013, 8.48], [-1.908, 3.996, 8.532], [-6.052, 8.031, 8.488], [2.012, 3.983, 8.548], [-10.138, 8.062, 8.548], [-3.958, 4.064, 9.834], [-4.023, 7.935, 9.85], [-8.102, 8.171, 9.852], [0.092, 3.659, 10.046], [-0.097, 0.21, 10.101], [0.276, 5.961, 11.13], [-8.067, 6.044, 11.196], [-3.964, 6.01, 11.469], [-8.119, 10.035, 11.496], [-0.0, 1.97, 11.94], [-6.064, 7.991, 12.656], [-1.888, 3.974, 12.724], [-6.059, 4.096, 12.75], [-10.1, 8.008, 12.83], [2.025, 3.957, 13.235], [-0.104, 6.183, 13.486], [-8.131, 6.015, 13.677], [-0.008, 2.049, 14.804], [-6.004, 6.07, 15.448], [-6.661, 8.782, 15.438], [-4.008, 8.008, 15.483], [-7.467, 11.489, 15.438], [-0.568, 4.627, 15.588], [-9.427, 9.511, 15.436], [-2.579, 2.614, 15.6], [-1.288, 7.336, 15.616], [2.026, 4.026, 17.001], [-8.686, 6.763, 16.643], [-3.293, 5.317, 16.71], [-7.809, 9.866, 17.661], [-6.465, 4.503, 17.736], [-0.946, 2.997, 17.711], [-10.875, 8.915, 18.211], [-5.555, 7.614, 18.146], [-0.24, 6.284, 18.327], [-8.219, 8.271, 19.848], [-2.88, 6.914, 19.92], [-1.533, 1.576, 19.971], [-6.214, 10.29, 19.864], [-4.883, 4.905, 19.927], [0.467, 3.576, 19.982], [-8.894, 10.94, 19.935], [-7.558, 5.596, 19.966], [-2.203, 4.235, 19.883], [-10.936, 8.983, 21.644], [-5.493, 7.564, 21.517], [-0.228, 6.225, 21.71], [-8.747, 6.834, 22.095], [-3.325, 5.322, 22.126], [2.041, 4.035, 22.193], [-7.787, 9.854, 22.753], [-6.462, 4.544, 23.137], [-1.141, 3.068, 23.231]]}, "structure_relaxed_in_r2scan": {"lattice_angstrom": [[4.01, 4.01, 0.0], [-12.029, 8.019, 0.0], [-5.596, 1.847, 39.882]], "species": ["Pt", "Pt", "Pt", "Pt", "Pt", "Pt", "Pt", "Pt", "Pt", "Pt", "La", "Pt", "La", "La", "La", "La", "As", "As", "As", "As", "As", "Ga", "Ga", "Ga", "Ga", "Ga", "As", "As", "As", "As", "As", "Ga", "Ga", "Ga", "Ga", "Ga", "As", "As", "As", "As", "As", "Ga", "Ga", "Ga", "Ga", "Ga", "As", "As", "As", "As", "As", "Ga", "Ga", "Ga", "Ga", "Ga", "As", "As", "As", "As", "As", "Ga", "Ga", "Ga", "Ga", "Ga", "As", "As", "As", "As", "As", "Ga", "Ga", "Ga", "Ga", "Ga", "As", "As", "As", "As", "As", "Ga", "Ga", "Ga", "Ga", "Ga", "As", "As", "As", "As", "As", "Ga", "Ga", "Ga", "Ga", "Ga", "As", "As", "As", "As", "Pt", "La", "La", "La", "La", "La", "Pt", "Pt", "Pt", "Pt", "Pt", "Pt", "Pt", "Pt", "Pt", "Pt", "Pt", "La", "La", "La", "Pt", "Pt", "Pt", "La", "La", "La", "Pt", "Pt", "Pt", "Pt", "Pt", "Pt", "Pt", "Pt", "Pt", "La", "La", "La", "Pt", "Pt", "Pt", "La", "La", "La"], "cartesian_positions_angstrom": [[1.159, 4.666, -15.652], [-3.571, 3.341, -15.677], [-0.146, 0.034, -15.609], [-1.555, 5.404, -15.621], [-9.608, 7.125, -15.434], [-4.698, 8.555, -15.538], [1.876, 1.901, -15.479], [-6.824, 6.499, -15.492], [-4.197, 5.951, -15.384], [-7.895, 10.06, -13.802], [-2.181, 8.115, -13.533], [-0.001, 5.909, -13.527], [-6.024, 8.008, -13.054], [2.068, 3.966, -12.921], [-2.184, 4.095, -12.938], [-9.993, 8.067, -12.713], [-4.032, 6.058, -11.577], [-7.991, 5.972, -11.515], [-0.036, 2.064, -11.485], [-7.976, 10.018, -11.282], [-0.021, 6.164, -11.156], [-6.003, 5.97, -10.014], [-5.896, 9.982, -9.905], [1.942, 2.013, -9.894], [-2.138, 6.03, -9.922], [-1.945, 2.0, -9.874], [-5.991, 7.967, -8.534], [-10.015, 8.002, -8.511], [-6.034, 4.017, -8.515], [2.018, 4.002, -8.473], [-2.014, 4.02, -8.489], [-7.996, 8.022, -7.108], [-12.01, 7.989, -7.072], [-4.013, 8.019, -7.084], [-4.021, 3.996, -7.092], [-0.011, 4.026, -7.076], [0.002, 2.0, -5.679], [-8.024, 6.019, -5.677], [-8.012, 10.006, -5.662], [-0.002, 6.019, -5.659], [-4.01, 6.009, -5.674], [-6.015, 10.024, -4.253], [-2.005, 6.015, -4.253], [-6.015, 6.015, -4.253], [2.005, 2.005, -4.253], [-2.005, 2.005, -4.253], [-10.024, 8.019, -2.835], [-6.015, 4.01, -2.835], [-6.015, 8.019, -2.835], [2.005, 4.01, -2.835], [-2.005, 4.01, -2.835], [-4.01, 8.019, -1.418], [0.0, 4.01, -1.418], [-4.01, 4.01, -1.418], [-8.019, 8.019, -1.418], [0.0, 0.0, -1.418], [-8.019, 6.015, 0.0], [0.0, 6.015, 0.0], [-4.01, 6.015, 0.0], [-8.019, 10.024, 0.0], [0.0, 2.005, 0.0], [-2.005, 6.015, 1.418], [2.005, 2.005, 1.418], [-2.005, 2.005, 1.418], [-6.015, 6.015, 1.418], [-6.015, 10.024, 1.418], [-2.005, 8.019, 2.835], [2.005, 4.01, 2.835], [-2.005, 4.01, 2.835], [-6.015, 8.019, 2.835], [-10.024, 8.019, 2.835], [0.0, 4.01, 4.253], [-8.019, 8.019, 4.253], [0.0, 0.0, 4.253], [-4.01, 4.01, 4.253], [-4.01, 8.019, 4.253], [0.02, 6.015, 5.655], [-8.028, 10.019, 5.665], [-0.011, 2.005, 5.671], [-3.997, 6.014, 5.678], [-8.044, 6.018, 5.66], [-6.037, 6.017, 7.057], [-1.96, 5.989, 7.086], [-10.029, 10.027, 7.092], [-6.034, 10.06, 7.101], [-2.018, 1.985, 7.122], [-6.001, 4.016, 8.477], [-1.913, 4.001, 8.514], [-6.053, 8.02, 8.474], [2.005, 3.98, 8.533], [-10.146, 8.043, 8.532], [-3.95, 4.068, 9.843], [-4.021, 7.949, 9.844], [-8.109, 8.137, 9.833], [0.07, 3.683, 10.056], [-0.1, 0.188, 10.101], [0.353, 5.987, 11.114], [-8.063, 6.033, 11.207], [-3.937, 6.031, 11.437], [-8.154, 9.998, 11.435], [0.006, 1.949, 11.907], [-6.089, 8.012, 12.612], [-1.855, 3.953, 12.862], [-6.05, 4.15, 12.811], [-10.115, 8.014, 12.954], [2.041, 3.933, 13.213], [-0.095, 6.187, 13.468], [-8.126, 6.04, 13.724], [-0.005, 2.065, 14.969], [-6.008, 6.096, 15.472], [-6.675, 8.817, 15.396], [-4.042, 7.996, 15.499], [-7.468, 11.481, 15.488], [-0.605, 4.678, 15.606], [-9.413, 9.508, 15.471], [-2.627, 2.661, 15.602], [-1.31, 7.352, 15.591], [2.029, 4.029, 16.997], [-8.661, 6.737, 16.751], [-3.311, 5.342, 16.775], [-7.784, 9.824, 17.665], [-6.463, 4.501, 17.711], [-0.944, 2.989, 17.681], [-10.883, 8.926, 18.182], [-5.541, 7.603, 18.162], [-0.231, 6.292, 18.322], [-8.217, 8.272, 19.86], [-2.883, 6.922, 19.9], [-1.529, 1.578, 19.94], [-6.204, 10.283, 19.841], [-4.88, 4.903, 19.902], [0.47, 3.585, 19.954], [-8.888, 10.939, 19.922], [-7.556, 5.61, 19.934], [-2.185, 4.238, 19.837], [-10.91, 8.952, 21.597], [-5.486, 7.557, 21.49], [-0.249, 6.248, 21.64], [-8.726, 6.78, 22.089], [-3.326, 5.314, 22.093], [2.023, 4.077, 22.158], [-7.784, 9.83, 22.69], [-6.427, 4.528, 23.064], [-1.152, 3.079, 23.066]]}}], "notes_on_the_results": {"notes": ["in cell 1 the two interfaces together are rich in the semiconductor's anions, as the search could choose among a face's endings and add atoms; a real contact with fewer to draw on could have another barrier", "the chemical potentials given are in the middle of the range that the two crystals allow; the search could add or remove atoms at those, as if from a reservoir, and the interface energy includes what that gained; had the two crystals been their only source, with pure elements left over, the same cells would give about 0.7 J/m², or less if those elements reacted in turn", "the calculated gap is 0.2 to 0.4 eV narrower than the measured one"]}, "run_times": ["structure search with the learned potential PET-MAD, 2 runs (115 to 144 atoms): 578 to 729 s each on 16 vCPUs (AMD EPYC).", "r²SCAN relaxation in our DFT code (144 atoms): 199 s on 16 vCPUs (AMD EPYC).", "r²SCAN single point in our DFT code (144 atoms): 793 s on 60 vCPUs (AMD EPYC)."]}